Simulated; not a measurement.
{"material": "amorphous Zn₀.₆Y₀.₄O₁.₂ on AlGaAs₂", "family": "amorphous insulators on silicon, germanium and other cubic channels", "design": {"channel": "AlGaAs2", "host": "Zn", "guest": "Y", "share": 0.4, "nitrogen": 0}, "what": "one periodic stack of amorphous Zn₀.₆Y₀.₄O₁.₂ and AlGaAs₂(001), with two interfaces", "formula": "Al24Ga24Y28Zn42As40O96", "method": "A stack is periodic, with two abrupt interfaces on AlGaAs₂(001), and has no native oxide, interlayer, hydrogen or fixed charge. Both of the channel's faces end in Al and Ga. The insulator has just enough extra anions to take the electrons of the faces' cut bonds. The channel is an unstrained, ordered cell of eight atoms, and not a random alloy. The insulator was melted and quenched between the faces by the learned potential PET-MAD, with every mass set to 25 u, under restraints that keep the channel whole, its back bonds free of anions, the anions apart and the film unpolarised. Then r²SCAN relaxed it for up to about eight steps at one k-point, with the channel's inner planes held, and lined up the two sides by the potentials at their atoms. The insulator's edges are medians over 6 cells of the glass alone, which PET-MAD quenched and r²SCAN relaxed. They are from PBE0 with 1/ε∞ of exact exchange, in one snapshot of PET-MAD's zero-point and 300 K vibrations. The channel's edges are HSE06's at r²SCAN's lattice, with the valence edge raised as spin–orbit coupling raises r²SCAN's. The code is our DFT code, but for the channel's lattice and spin–orbit shift and the glass's ε∞, which are VASP's.", "check_against_measurements": {"summary": "This method failed its check, against internal photoemission from one group on 12 channels and photoemission from seven groups on silicon. Between channels, a change in the insulator's conduction edge over the channel's valence edge was 0.68 eV off (root mean square), where 0.5 was allowed and predicting no change gives 0.70. A change of insulator was 0.69 eV off for electrons, against 0.64, and 0.87 for holes, against 0.92. Without silica, both were about twice as far off as predicting no change. Against internal photoemission, the conduction edges of insulators other than silica lay 0.5 eV too low on silicon, on average, and 0.5 eV too high on germanium. Barriers for holes were 0.7 eV too high on average, and Al₂O₃'s and HfO₂'s on silicon 0.9 to 2.3 eV too high. Nine of the alloy channels weren't compared, SiGe among them. The channel's gap, which the barrier for electrons subtracts, is unchecked, as are the density, the permittivity and the bonds.", "properties": {}}, "caveats": ["The potential feels no long-range field, and it sets where the ions near the interface end up, and so the interface's dipole. Melting eight pairs again in r²SCAN moved their mean barriers by up to 0.7 eV, and the standard errors leave that out.", "A stack has a gap if r²SCAN gives it over 0.3 eV at its one k-point. The others are averaged in, and the mean is unsound if they are the majority.", "By our own rule, a cell is partly crystallised if its cations' strongest Bragg peak is over half a perfect crystal's. Glassy ones have 0.15 to 0.4 of it, and some lie between.", "The hybrid's gaps of these glasses can miss those of real films by about 2 eV either way. Silica's is 9.9 eV against a measured 8.9 (Afanas'ev and Stesmans, 2000)."], "this_stack": {"electron_barrier_ev": -0.483, "hole_barrier_ev": 2.94, "r2scan_gap_at_one_k_point_ev": 1.188}, "mean_of_all_stacks": {"electron_barrier_ev": -0.25, "hole_barrier_ev": 2.708, "percent_with_a_gap": 100.0}, "partly_crystallised": false, "strongest_bragg_peak_of_the_cations": 0.197, "mean_atom_of_the_channel_faces": {"bonds_to_insulator_anions": 2.125, "bonds_to_insulator_cations": 0.25, "bonds_along_the_face": 0.0, "share_with_under_four_bonds": 0.0}, "largest_force_left_ev_angstrom": 0.091, "quench_ps": 15.0, "structure_from_learned_potential": {"lattice_angstrom": [[11.347, 0.0, 0.0], [0.0, 11.347, 0.0], [0.0, 0.0, 33.147]], "sites_fractional": [["Al", 0.9892, 0.0141, 0.4475], ["Ga", 0.2151, 0.2106, 0.4356], ["Al", 0.0034, 0.4658, 0.4344], ["Ga", 0.2643, 0.7794, 0.4185], ["Al", 0.4791, 0.99, 0.4235], ["Ga", 0.763, 0.2837, 0.4255], ["Al", 0.5164, 0.525, 0.4272], ["Ga", 0.7318, 0.7318, 0.4261], ["As", 0.1325, 0.3656, 0.3876], ["As", 0.3649, 0.1291, 0.3852], ["As", 0.11, 0.8928, 0.3878], ["As", 0.376, 0.6278, 0.383], ["As", 0.6204, 0.3845, 0.3832], ["As", 0.8703, 0.1202, 0.3898], ["As", 0.6257, 0.8755, 0.3846], ["As", 0.887, 0.6196, 0.3914], ["Al", 0.9975, 0.2449, 0.3449], ["Ga", 0.2434, 0.9985, 0.3423], ["Al", 0.0015, 0.7528, 0.345], ["Ga", 0.25, 0.497, 0.3431], ["Al", 0.4971, 0.2504, 0.3424], ["Ga", 0.7523, 0.0026, 0.3432], ["Al", 0.5019, 0.7516, 0.3413], ["Ga", 0.757, 0.506, 0.3428], ["As", 0.1246, 0.125, 0.2995], ["As", 0.3754, 0.375, 0.2995], ["As", 0.1246, 0.625, 0.2995], ["As", 0.3754, 0.875, 0.2995], ["As", 0.6246, 0.125, 0.2995], ["As", 0.8754, 0.375, 0.2995], ["As", 0.6246, 0.625, 0.2995], ["As", 0.8754, 0.875, 0.2995], ["Al", 0.0, 0.0, 0.2568], ["Ga", 0.25, 0.25, 0.2568], ["Al", 0.0, 0.5, 0.2568], ["Ga", 0.25, 0.75, 0.2568], ["Al", 0.5, 0.0, 0.2568], ["Ga", 0.75, 0.25, 0.2568], ["Al", 0.5, 0.5, 0.2568], ["Ga", 0.75, 0.75, 0.2568], ["As", 0.1246, 0.375, 0.214], ["As", 0.3754, 0.125, 0.214], ["As", 0.1246, 0.875, 0.214], ["As", 0.3754, 0.625, 0.214], ["As", 0.6246, 0.375, 0.214], ["As", 0.8754, 0.125, 0.214], ["As", 0.6246, 0.875, 0.214], ["As", 0.8754, 0.625, 0.214], ["Al", 0.0, 0.25, 0.1712], ["Ga", 0.25, 0.0, 0.1712], ["Al", 0.0, 0.75, 0.1712], ["Ga", 0.25, 0.5, 0.1712], ["Al", 0.5, 0.25, 0.1712], ["Ga", 0.75, 0.0, 0.1712], ["Al", 0.5, 0.75, 0.1712], ["Ga", 0.75, 0.5, 0.1712], ["As", 0.1246, 0.125, 0.1284], ["As", 0.3754, 0.375, 0.1284], ["As", 0.1246, 0.625, 0.1284], ["As", 0.3754, 0.875, 0.1284], ["As", 0.6246, 0.125, 0.1284], ["As", 0.8754, 0.375, 0.1284], ["As", 0.6246, 0.625, 0.1284], ["As", 0.8754, 0.875, 0.1284], ["Al", 0.0115, 0.9918, 0.0848], ["Ga", 0.2533, 0.248, 0.0849], ["Al", 0.9973, 0.5063, 0.0835], ["Ga", 0.2499, 0.7489, 0.0837], ["Al", 0.5073, 0.0019, 0.0837], ["Ga", 0.7492, 0.2472, 0.0846], ["Al", 0.5028, 0.498, 0.0836], ["Ga", 0.7532, 0.7479, 0.0843], ["As", 0.1332, 0.38, 0.0427], ["As", 0.3852, 0.1308, 0.0407], ["As", 0.1218, 0.8622, 0.038], ["As", 0.3866, 0.6319, 0.0397], ["As", 0.6172, 0.361, 0.0396], ["As", 0.8914, 0.1264, 0.0435], ["As", 0.6403, 0.883, 0.0391], ["As", 0.8765, 0.635, 0.0392], ["Al", 0.9819, 0.2801, 0.0026], ["Ga", 0.2825, 0.9712, 0.0061], ["Al", 0.9926, 0.7549, 0.9775], ["Ga", 0.2657, 0.4952, 0.9985], ["Al", 0.4704, 0.2703, 0.9882], ["Ga", 0.7992, 0.9871, 0.9984], ["Al", 0.4998, 0.777, 0.996], ["Ga", 0.7618, 0.4763, 0.0037], ["O", 0.2104, 0.6026, 0.6318], ["O", 0.8603, 0.0942, 0.7043], ["O", 0.0929, 0.1156, 0.5551], ["O", 0.0937, 0.0085, 0.7142], ["Zn", 0.475, 0.418, 0.5592], ["O", 0.835, 0.0083, 0.8673], ["O", 0.7935, 0.2509, 0.7921], ["O", 0.2874, 0.9268, 0.5321], ["O", 0.705, 0.2096, 0.8786], ["O", 0.672, 0.0247, 0.5611], ["O", 0.6236, 0.4972, 0.5452], ["Y", 0.9014, 0.1843, 0.8983], ["Y", 0.7147, 0.4282, 0.7825], ["O", 0.3782, 0.2163, 0.7396], ["O", 0.5803, 0.8379, 0.7106], ["Y", 0.4485, 0.5581, 0.8332], ["Zn", 0.7126, 0.9522, 0.7066], ["Y", 0.7965, 0.5207, 0.6868], ["Y", 0.4235, 0.9998, 0.8311], ["Y", 0.3012, 0.7028, 0.578], ["Zn", 0.3551, 0.9436, 0.6359], ["O", 0.5215, 0.4342, 0.7809], ["Y", 0.2902, 0.1208, 0.545], ["O", 0.9103, 0.0308, 0.7919], ["O", 0.2246, 0.7162, 0.4679], ["Zn", 0.7516, 0.4059, 0.5127], ["O", 0.3565, 0.0331, 0.688], ["Y", 0.5503, 0.7885, 0.8893], ["O", 0.8877, 0.3136, 0.5328], ["Y", 0.0154, 0.475, 0.937], ["Y", 0.909, 0.748, 0.5194], ["O", 0.5492, 0.19, 0.665], ["O", 0.033, 0.2535, 0.9527], ["Zn", 0.9255, 0.8982, 0.8318], ["Zn", 0.9568, 0.4369, 0.8458], ["O", 0.7719, 0.0622, 0.9484], ["Zn", 0.9461, 0.2317, 0.4858], ["O", 0.2889, 0.3768, 0.8198], ["Y", 0.6917, 0.9919, 0.4956], ["O", 0.6925, 0.5016, 0.9501], ["O", 0.0344, 0.5021, 0.7878], ["Zn", 0.5157, 0.9093, 0.5714], ["O", 0.3016, 0.7843, 0.6992], ["O", 0.9047, 0.4826, 0.6255], ["O", 0.3171, 0.8888, 0.8746], ["O", 0.0672, 0.8424, 0.859], ["O", 0.5529, 0.8685, 0.5168], ["O", 0.0025, 0.1635, 0.6406], ["O", 0.4079, 0.6837, 0.5212], ["O", 0.2755, 0.5525, 0.736], ["Zn", 0.5154, 0.1272, 0.7203], ["O", 0.088, 0.4956, 0.4777], ["O", 0.5487, 0.0721, 0.4615], ["Zn", 0.5354, 0.2651, 0.8786], ["O", 0.6724, 0.4465, 0.6372], ["Zn", 0.8391, 0.792, 0.6644], ["O", 0.6024, 0.6735, 0.8383], ["Y", 0.3525, 0.2234, 0.6642], ["Zn", 0.0531, 0.9104, 0.9167], ["O", 0.0841, 0.4075, 0.5727], ["O", 0.8869, 0.3779, 0.8995], ["O", 0.2677, 0.0515, 0.9564], ["O", 0.0189, 0.8951, 0.4831], ["O", 0.4104, 0.6415, 0.8953], ["Y", 0.6049, 0.6817, 0.5129], ["Zn", 0.1813, 0.2554, 0.8336], ["O", 0.5508, 0.4353, 0.8803], ["O", 0.4344, 0.3582, 0.6168], ["Zn", 0.9393, 0.9621, 0.7411], ["O", 0.3918, 0.4003, 0.9771], ["O", 0.7228, 0.6746, 0.6499], ["Y", 0.2352, 0.4094, 0.6083], ["O", 0.8593, 0.5604, 0.5287], ["Zn", 0.8427, 0.0857, 0.6446], ["Y", 0.2363, 0.0843, 0.7519], ["O", 0.0786, 0.141, 0.4561], ["Zn", 0.0571, 0.8282, 0.595], ["Y", 0.2728, 0.7359, 0.7701], ["O", 0.8747, 0.0683, 0.4849], ["O", 0.0917, 0.7725, 0.7486], ["O", 0.1815, 0.9205, 0.6242], ["O", 0.5277, 0.9835, 0.8984], ["O", 0.7614, 0.9378, 0.6444], ["O", 0.9245, 0.639, 0.9497], ["Zn", 0.4539, 0.5414, 0.7402], ["Zn", 0.1281, 0.0833, 0.6125], ["O", 0.2689, 0.6448, 0.8282], ["O", 0.4504, 0.7995, 0.6152], ["O", 0.7943, 0.501, 0.838], ["Zn", 0.9633, 0.1965, 0.792], ["Y", 0.94, 0.6651, 0.7631], ["O", 0.0846, 0.5325, 0.8759], ["O", 0.4351, 0.4523, 0.4649], ["Zn", 0.1672, 0.9788, 0.8545], ["Y", 0.6407, 0.7673, 0.7782], ["O", 0.518, 0.2259, 0.9405], ["Zn", 0.1644, 0.8366, 0.5051], ["Zn", 0.302, 0.6193, 0.6811], ["Zn", 0.4215, 0.2933, 0.7914], ["O", 0.8951, 0.3628, 0.4477], ["O", 0.484, 0.2496, 0.5413], ["O", 0.8444, 0.8311, 0.7222], ["Y", 0.2804, 0.5458, 0.4919], ["O", 0.1982, 0.5444, 0.9512], ["Y", 0.71, 0.0859, 0.8218], ["Zn", 0.7673, 0.1951, 0.7372], ["Zn", 0.0359, 0.5805, 0.6452], ["O", 0.4763, 0.5911, 0.6829], ["O", 0.9952, 0.7514, 0.644], ["O", 0.9231, 0.8947, 0.5652], ["O", 0.8976, 0.8795, 0.9677], ["Y", 0.4989, 0.5223, 0.9384], ["O", 0.8925, 0.3946, 0.9877], ["O", 0.7543, 0.5914, 0.7486], ["O", 0.5699, 0.7101, 0.9545], ["Zn", 0.1695, 0.5073, 0.8242], ["Zn", 0.6254, 0.1031, 0.9245], ["Y", 0.4906, 0.2599, 0.4758], ["Zn", 0.5116, 0.4696, 0.6481], ["O", 0.0172, 0.2651, 0.8426], ["Zn", 0.9832, 0.0186, 0.5303], ["Zn", 0.5617, 0.7385, 0.6616], ["O", 0.323, 0.5056, 0.5574], ["Y", 0.7559, 0.568, 0.5915], ["O", 0.4647, 0.6811, 0.774], ["O", 0.9887, 0.5448, 0.7034], ["O", 0.8355, 0.7657, 0.8083], ["O", 0.7626, 0.8009, 0.4775], ["Zn", 0.0229, 0.1645, 0.6984], ["O", 0.3817, 0.8818, 0.4399], ["O", 0.7401, 0.3535, 0.7151], ["O", 0.6491, 0.0695, 0.7468], ["Zn", 0.1464, 0.1438, 0.9444], ["Zn", 0.4238, 0.8944, 0.719], ["O", 0.0816, 0.2364, 0.748], ["Zn", 0.3938, 0.8434, 0.496], ["O", 0.5028, 0.1798, 0.8281], ["Zn", 0.7563, 0.6619, 0.9453], ["Zn", 0.8087, 0.9163, 0.9151], ["Zn", 0.0021, 0.4638, 0.527], ["O", 0.5936, 0.92, 0.8176], ["Zn", 0.7606, 0.8949, 0.5875], ["Y", 0.1277, 0.4284, 0.7306], ["O", 0.1174, 0.7279, 0.5509], ["Y", 0.1238, 0.8397, 0.6867], ["O", 0.684, 0.2909, 0.4757], ["O", 0.4316, 0.0439, 0.5936], ["O", 0.6177, 0.6249, 0.4483], ["O", 0.2535, 0.2034, 0.6073], ["Zn", 0.7255, 0.4155, 0.8914], ["Y", 0.5806, 0.1687, 0.5936], ["Y", 0.9406, 0.3013, 0.5962], ["O", 0.7355, 0.7417, 0.5609], ["O", 0.7646, 0.2171, 0.617], ["O", 0.2172, 0.3609, 0.6746], ["O", 0.7443, 0.7667, 0.8989], ["Y", 0.2091, 0.6859, 0.8946], ["O", 0.0691, 0.0667, 0.8981], ["O", 0.2992, 0.2177, 0.4836], ["Zn", 0.7763, 0.6656, 0.8516], ["O", 0.3448, 0.9289, 0.7716], ["Zn", 0.3757, 0.9611, 0.9256], ["Zn", 0.6861, 0.2913, 0.6635], ["O", 0.2362, 0.0981, 0.8198], ["O", 0.3937, 0.8744, 0.978], ["O", 0.1145, 0.7839, 0.9446]]}, "structure_after_r2scan": {"lattice_angstrom": [[11.347, 0.0, 0.0], [0.0, 11.347, 0.0], [0.0, 0.0, 33.147]], "sites_fractional": [["Al", 0.9847, 0.0101, 0.448], ["Ga", 0.2092, 0.2078, 0.4365], ["Al", 0.9965, 0.4652, 0.4351], ["Ga", 0.2615, 0.777, 0.4191], ["Al", 0.4754, 0.9877, 0.424], ["Ga", 0.7575, 0.2827, 0.4262], ["Al", 0.5115, 0.5218, 0.4274], ["Ga", 0.7259, 0.7291, 0.4271], ["As", 0.1288, 0.3647, 0.3888], ["As", 0.3615, 0.1287, 0.386], ["As", 0.1081, 0.8913, 0.3885], ["As", 0.3725, 0.6264, 0.3834], ["As", 0.6181, 0.3835, 0.3833], ["As", 0.8662, 0.1196, 0.3907], ["As", 0.6234, 0.8741, 0.3852], ["As", 0.8827, 0.6192, 0.3921], ["Al", 0.9958, 0.2437, 0.3452], ["Ga", 0.2422, 0.9972, 0.3424], ["Al", 0.9999, 0.7515, 0.3451], ["Ga", 0.2474, 0.4946, 0.3431], ["Al", 0.4952, 0.2486, 0.3427], ["Ga", 0.7506, 0.0014, 0.3431], ["Al", 0.4999, 0.7497, 0.3415], ["Ga", 0.7552, 0.5049, 0.3428], ["As", 0.1246, 0.125, 0.2995], ["As", 0.3754, 0.375, 0.2995], ["As", 0.1246, 0.625, 0.2995], ["As", 0.3754, 0.875, 0.2995], ["As", 0.6246, 0.125, 0.2995], ["As", 0.8754, 0.375, 0.2995], ["As", 0.6246, 0.625, 0.2995], ["As", 0.8754, 0.875, 0.2995], ["Al", 0.0, 0.0, 0.2568], ["Ga", 0.25, 0.25, 0.2568], ["Al", 0.0, 0.5, 0.2568], ["Ga", 0.25, 0.75, 0.2568], ["Al", 0.5, 0.0, 0.2568], ["Ga", 0.75, 0.25, 0.2568], ["Al", 0.5, 0.5, 0.2568], ["Ga", 0.75, 0.75, 0.2568], ["As", 0.1246, 0.375, 0.214], ["As", 0.3754, 0.125, 0.214], ["As", 0.1246, 0.875, 0.214], ["As", 0.3754, 0.625, 0.214], ["As", 0.6246, 0.375, 0.214], ["As", 0.8754, 0.125, 0.214], ["As", 0.6246, 0.875, 0.214], ["As", 0.8754, 0.625, 0.214], ["Al", 0.0, 0.25, 0.1712], ["Ga", 0.25, 0.0, 0.1712], ["Al", 0.0, 0.75, 0.1712], ["Ga", 0.25, 0.5, 0.1712], ["Al", 0.5, 0.25, 0.1712], ["Ga", 0.75, 0.0, 0.1712], ["Al", 0.5, 0.75, 0.1712], ["Ga", 0.75, 0.5, 0.1712], ["As", 0.1246, 0.125, 0.1284], ["As", 0.3754, 0.375, 0.1284], ["As", 0.1246, 0.625, 0.1284], ["As", 0.3754, 0.875, 0.1284], ["As", 0.6246, 0.125, 0.1284], ["As", 0.8754, 0.375, 0.1284], ["As", 0.6246, 0.625, 0.1284], ["As", 0.8754, 0.875, 0.1284], ["Al", 0.0107, 0.9914, 0.085], ["Ga", 0.2533, 0.2473, 0.0857], ["Al", 0.9974, 0.5049, 0.0837], ["Ga", 0.2488, 0.7495, 0.0838], ["Al", 0.5071, 0.001, 0.0839], ["Ga", 0.7483, 0.2469, 0.0851], ["Al", 0.502, 0.4977, 0.0835], ["Ga", 0.7527, 0.7483, 0.0848], ["As", 0.1311, 0.3761, 0.0431], ["As", 0.383, 0.1294, 0.0417], ["As", 0.118, 0.8603, 0.038], ["As", 0.383, 0.63, 0.0397], ["As", 0.6137, 0.3576, 0.04], ["As", 0.8874, 0.1237, 0.0444], ["As", 0.6374, 0.88, 0.0393], ["As", 0.8747, 0.6328, 0.0395], ["Al", 0.9779, 0.2757, 0.0038], ["Ga", 0.2786, 0.971, 0.0071], ["Al", 0.985, 0.7488, 0.9788], ["Ga", 0.2608, 0.4927, 0.9989], ["Al", 0.4648, 0.2671, 0.9893], ["Ga", 0.7953, 0.9835, 0.9995], ["Al", 0.4952, 0.7742, 0.9965], ["Ga", 0.7574, 0.4743, 0.0042], ["O", 0.1996, 0.5968, 0.6326], ["O", 0.8484, 0.0872, 0.7054], ["O", 0.0845, 0.1076, 0.5557], ["O", 0.0826, 0.9995, 0.7159], ["Zn", 0.4652, 0.4136, 0.5592], ["O", 0.827, 0.002, 0.8687], ["O", 0.7817, 0.2427, 0.7934], ["O", 0.2813, 0.9193, 0.5336], ["O", 0.6978, 0.2034, 0.8798], ["O", 0.6623, 0.0203, 0.5622], ["O", 0.6148, 0.493, 0.5466], ["Y", 0.8949, 0.1778, 0.8997], ["Y", 0.7037, 0.4206, 0.7837], ["O", 0.3675, 0.2077, 0.741], ["O", 0.5682, 0.8301, 0.7114], ["Y", 0.4386, 0.5501, 0.8345], ["Zn", 0.6999, 0.9449, 0.7071], ["Y", 0.785, 0.5143, 0.6876], ["Y", 0.414, 0.9945, 0.8316], ["Y", 0.2912, 0.6973, 0.5779], ["Zn", 0.3451, 0.9373, 0.6363], ["O", 0.5106, 0.4265, 0.7817], ["Y", 0.2804, 0.1145, 0.545], ["O", 0.8989, 0.0237, 0.7929], ["O", 0.221, 0.7131, 0.4686], ["Zn", 0.7465, 0.4041, 0.5127], ["O", 0.3465, 0.0263, 0.6888], ["Y", 0.543, 0.7845, 0.8886], ["O", 0.88, 0.3071, 0.5335], ["Y", 0.0083, 0.4683, 0.9383], ["Y", 0.9019, 0.7424, 0.5205], ["O", 0.5386, 0.185, 0.6661], ["O", 0.0249, 0.247, 0.9536], ["Zn", 0.9163, 0.8913, 0.833], ["Zn", 0.9477, 0.4298, 0.8469], ["O", 0.7659, 0.0575, 0.9498], ["Zn", 0.9389, 0.227, 0.4858], ["O", 0.2816, 0.3692, 0.8227], ["Y", 0.6848, 0.9857, 0.4964], ["O", 0.6865, 0.4968, 0.9506], ["O", 0.0256, 0.4945, 0.7886], ["Zn", 0.5039, 0.9058, 0.5719], ["O", 0.2894, 0.7759, 0.7006], ["O", 0.8947, 0.4755, 0.6266], ["O", 0.3113, 0.8864, 0.876], ["O", 0.0584, 0.836, 0.8603], ["O", 0.5462, 0.8622, 0.5182], ["O", 0.9919, 0.1558, 0.6416], ["O", 0.4011, 0.678, 0.5223], ["O", 0.2637, 0.5447, 0.737], ["Zn", 0.5033, 0.1189, 0.7206], ["O", 0.0802, 0.4947, 0.4789], ["O", 0.5436, 0.0683, 0.4627], ["Zn", 0.5268, 0.259, 0.88], ["O", 0.6623, 0.4399, 0.6384], ["Zn", 0.8276, 0.7862, 0.6651], ["O", 0.5941, 0.6645, 0.8383], ["Y", 0.3421, 0.2158, 0.6639], ["Zn", 0.042, 0.9025, 0.9177], ["O", 0.0736, 0.4011, 0.5741], ["O", 0.8791, 0.3709, 0.9009], ["O", 0.2677, 0.0556, 0.9581], ["O", 0.0113, 0.8899, 0.4838], ["O", 0.4033, 0.6366, 0.896], ["Y", 0.5988, 0.6754, 0.5136], ["Zn", 0.1721, 0.2478, 0.8347], ["O", 0.5427, 0.4294, 0.8811], ["O", 0.4243, 0.3516, 0.6171], ["Zn", 0.927, 0.9545, 0.742], ["O", 0.3872, 0.3977, 0.9782], ["O", 0.7114, 0.6676, 0.651], ["Y", 0.2258, 0.4038, 0.6087], ["O", 0.8502, 0.5543, 0.5293], ["Zn", 0.8313, 0.0801, 0.6457], ["Y", 0.2258, 0.0768, 0.7529], ["O", 0.0729, 0.1375, 0.4574], ["Zn", 0.0474, 0.8247, 0.5959], ["Y", 0.262, 0.7277, 0.7713], ["O", 0.8678, 0.0632, 0.4852], ["O", 0.0812, 0.7639, 0.7496], ["O", 0.1707, 0.9154, 0.6261], ["O", 0.5228, 0.9787, 0.8995], ["O", 0.7502, 0.932, 0.6454], ["O", 0.9177, 0.6332, 0.9503], ["Zn", 0.442, 0.5336, 0.7411], ["Zn", 0.1182, 0.0776, 0.613], ["O", 0.2598, 0.6374, 0.8294], ["O", 0.4397, 0.7933, 0.6157], ["O", 0.7859, 0.4935, 0.8386], ["Zn", 0.9524, 0.1891, 0.7933], ["Y", 0.9299, 0.657, 0.7642], ["O", 0.0761, 0.5249, 0.8769], ["O", 0.4298, 0.4489, 0.4651], ["Zn", 0.1603, 0.9713, 0.8561], ["Y", 0.631, 0.7581, 0.7786], ["O", 0.5108, 0.2219, 0.9415], ["Zn", 0.1574, 0.8322, 0.5054], ["Zn", 0.2902, 0.6117, 0.682], ["Zn", 0.4116, 0.2856, 0.7925], ["O", 0.8895, 0.3613, 0.4491], ["O", 0.476, 0.2452, 0.5417], ["O", 0.8321, 0.824, 0.7232], ["Y", 0.2747, 0.5415, 0.4915], ["O", 0.1924, 0.5394, 0.9511], ["Y", 0.7001, 0.0782, 0.8242], ["Zn", 0.7544, 0.1871, 0.7386], ["Zn", 0.0253, 0.575, 0.6456], ["O", 0.464, 0.5829, 0.6835], ["O", 0.9837, 0.7459, 0.6447], ["O", 0.9134, 0.8904, 0.5662], ["O", 0.8903, 0.8737, 0.9688], ["Y", 0.493, 0.5188, 0.9394], ["O", 0.8895, 0.392, 0.9899], ["O", 0.7437, 0.5838, 0.7498], ["O", 0.5643, 0.7073, 0.9547], ["Zn", 0.1605, 0.4997, 0.8253], ["Zn", 0.6194, 0.0998, 0.926], ["Y", 0.4841, 0.2556, 0.476], ["Zn", 0.5018, 0.463, 0.6482], ["O", 0.0081, 0.2578, 0.8435], ["Zn", 0.9735, 0.0126, 0.5304], ["Zn", 0.5502, 0.7312, 0.6623], ["O", 0.3125, 0.5008, 0.5578], ["Y", 0.747, 0.5615, 0.5923], ["O", 0.454, 0.6729, 0.7749], ["O", 0.978, 0.5388, 0.7042], ["O", 0.8264, 0.7594, 0.8088], ["O", 0.7557, 0.7949, 0.4792], ["Zn", 0.0116, 0.1545, 0.6996], ["O", 0.3769, 0.8808, 0.4408], ["O", 0.7313, 0.3466, 0.7167], ["O", 0.6361, 0.0611, 0.7476], ["Zn", 0.1407, 0.1387, 0.9444], ["Zn", 0.4117, 0.8863, 0.7198], ["O", 0.0709, 0.2289, 0.7487], ["Zn", 0.3878, 0.8372, 0.4963], ["O", 0.494, 0.173, 0.8296], ["Zn", 0.7493, 0.658, 0.9457], ["Zn", 0.7987, 0.911, 0.9165], ["Zn", 0.9946, 0.4573, 0.5277], ["O", 0.5839, 0.9103, 0.8197], ["Zn", 0.7498, 0.8901, 0.5882], ["Y", 0.1162, 0.4208, 0.7307], ["O", 0.108, 0.7246, 0.552], ["Y", 0.1127, 0.8313, 0.6875], ["O", 0.6763, 0.2913, 0.4762], ["O", 0.4219, 0.0402, 0.5951], ["O", 0.6122, 0.6213, 0.4491], ["O", 0.2426, 0.1986, 0.6076], ["Zn", 0.7177, 0.4089, 0.8922], ["Y", 0.5703, 0.1655, 0.5941], ["Y", 0.9305, 0.2934, 0.5966], ["O", 0.7287, 0.7353, 0.5625], ["O", 0.7544, 0.2114, 0.6181], ["O", 0.2089, 0.354, 0.6755], ["O", 0.7367, 0.7616, 0.8991], ["Y", 0.2011, 0.677, 0.8964], ["O", 0.0626, 0.0593, 0.8994], ["O", 0.2923, 0.2135, 0.485], ["Zn", 0.7673, 0.6588, 0.852], ["O", 0.3336, 0.9208, 0.7727], ["Zn", 0.3716, 0.9606, 0.9271], ["Zn", 0.6766, 0.2852, 0.6649], ["O", 0.2268, 0.0907, 0.8205], ["O", 0.3886, 0.8728, 0.9795], ["O", 0.1071, 0.7779, 0.9458]]}, "definitions": "The barrier for holes is the channel's valence edge less the insulator's, and that for electrons is the insulator's conduction edge less the channel's. By our own rule, the glass's valence edge passes over one filled level for every 20 anions, which in oxides usually puts it 0.2 to 0.7 eV under the highest, and with nitrogen can put it further. Its conduction edge passes over up to as many empty levels that are spread over fewer than ten atoms.", "run_times": ["r²SCAN and HSE06 on the channel's crystal in our DFT code (8 atoms): 41 s on 16 vCPUs (AMD EPYC).", "melt, quench and vibrations of the glass with PET-MAD, 6 runs (121 atoms): 2,053 to 3,051 s each on 4 vCPUs (AMD EPYC).", "r²SCAN relaxation of the glass in our DFT code, 6 runs (121 atoms): 161 to 612 s each on 16 vCPUs (AMD EPYC).", "levels of the glass in our DFT code, once with HSE06 and twice with dielectric-dependent PBE0, 6 runs (121 atoms): 383 to 697 s each on 16 vCPUs (AMD EPYC, Intel Xeon).", "melt and quench of the insulator on the channel with PET-MAD, 10 runs (254 atoms): 945 to 2,934 s each on 16 vCPUs (AMD EPYC, Intel Xeon).", "r²SCAN relaxation of the stack in our DFT code, 10 runs (254 atoms): 302 to 843 s each on 16 vCPUs (Intel Xeon)."]}